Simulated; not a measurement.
{"subject": "A step of wet etching: the Sn–O bond of SnF₃–OSn(OH)₃, attacked in water by F⁻, with 3 further water molecules", "context": "The cluster is a free molecule that stands for one site of SnO₂, with no lattice to hold it. A metal starts with at most four neighbours here, fewer than it has in many solids, and so may react far more easily than its film. Its levels include its uptake of water, which is taken to be fast, so they aren't like for like with a nonmetal's. It can take up only the case's own few waters, which it shares with any second metal, so it may still have too few. The etchant is met in ammonium fluoride and buffered HF. Clusters and etchants are crossed systematically, so this needn't be a workable etch, and one step's rate isn't a film's etch rate.", "cluster_smiles": "[OH][Sn]([OH])([OH])[O:2][Sn:1]([F])([F])[F]", "etchant_smiles": "[F-:3]", "numbered_atoms": "1 is the centre, 2 leaves it, and 3 or an atom like it attacks. Protons on N, O, S and halogens are free to move, so the names are of the starting forms.", "total_charge": -1, "method": {"search": "A learned potential (OrbMol-v2), with a correction for the solvent that we fitted to DFT, searched at random for the complexes, intermediates and saddles, with protons passing directly or by way of the other molecules. It kept only paths on which the named etchant breaks the named bond, though a water may bind the centre too, and which leave the cluster's other bonds whole. So an attack by another of the molecules, on another bond or on a capping group may be faster. It also left out structures with a further bridge to a metal, which can be much lower. Most of that search ran on a quicker network that we taught to copy the potential, which then refined the lowest. A second search tried more of the waters on each metal, and other ways of sharing them and their protons, at the minima and saddles of the likelier paths, and a third did so again at those that then seemed to decide the barrier. DFT converged those that seemed clearly lower, and ωB97M-V chose among them. B3LYP-D4 binds each of a metal's ligands about 10 kJ/mol more weakly than ωB97M-V. That, and its liking for H₃O⁺, were then allowed for in choosing those forms, the paths and the side wells. All structures are closed shells, so no path by way of radicals, or of the solid's own electrons and holes, was searched.", "structures_and_vibrations": "B3LYP-D4 in PySCF, in a C-PCM continuum of water with SMD's radii (but at least 2 Å for metals), then converged the lowest candidates, followed each saddle downhill to both its ends by relaxations in short steps, and gave the vibrations, by differences of its forces. Its basis is def2-SVP on H to F, and def2-TZVP on heavier atoms without the main groups' f functions, with diffuse functions on N, chalcogens and halogens. Every structure, vibration and energy here is from DFT or beyond. ", "energies": "Final energies are single points by PySCF, in the def2-TZVPD basis with density fitting, in SMD's continuum of water at 25 °C, with SMD18's radii for Br and I and at least 2 Å for each metal. Elements past Kr have def2's scalar-relativistic core potentials, and there is no other relativity, no spin–orbit coupling and no counterpoise correction. The second continuum is C-PCM, with 1.2 times the van der Waals radii (1.32 Å for H, and at least 2.4 Å for metals) and no surface tensions. The values in a vacuum are on the same structures. There most ions with two or more negative charges don't bind their last electrons, which only the basis holds in. CCSD(T) is a composite estimate of its basis limit in a vacuum, with ωB97M-V's solvation energy added: Hartree–Fock in quadruple zeta, MP2's correlation extrapolated from triple and quadruple zeta (both by PySCF), and Psi4's DLPNO-CCSD(T) less its local MP2 in triple zeta, with its normal cut-offs, but for a tight one on pairs and looser ones on triples. The bases are jun-cc-pV(n+d)Z for H, B to F and Al to Cl, cc-pwCVnZ for the d block, and aug-cc-pwCVnZ less its highest diffuse shell for the heavier p block, with core potentials from Cu on. The d block's outer cores and the heavier p block's d shells are correlated, and other cores are frozen. On 14 small reactions of ours, the local approximation was 0.014 eV (0.6% of their mean size) from canonical CCSD(T) on average, and at most 0.04 eV (3%), and bound every complex a little too weakly.", "charges_and_bond_orders": "Charges, Wiberg's bond orders (both in intrinsic atomic orbitals) and frontier levels are ωB97M-V's in SMD. Atoms are numbered by their lines in that point's own structure, and angles are in degrees.", "free_energies": "A free energy adds to each method's energy the zero-point and thermal terms of a rigid rotor and harmonic oscillator, with Grimme's free-rotor entropy for soft modes, at 1 mol/L. Each state is the lowest arrangement that was found for it, with no symmetry number or entropy of conformers, so values are for one bond. Changes of conformer and of hydrogen bonds, the moves of protons away from an intermediate's centre or within the reactants' and products' complexes, and a metal's uptake of water are all taken to be fast.", "barriers_and_rates": "The barrier is the largest rise in free energy along the path, from the separate reactants, their complex, or any intermediate that is reached before that rise's top. B3LYP-D4, with estimated thermal terms, judges which minima off the path are so reached. But where such a minimum seemed deep enough to raise the barrier, and its way in lay within about 30 kJ/mol of that top, ωB97M-V at 25 °C settles it for all methods. Every method's barrier is along the path that is lowest by ωB97M-V, which needn't be its own lowest. Rates are Eyring's, with no tunnelling or recrossing. The continuum is that of pure water at 25 °C at every temperature, which is a rough stand-in for a hot or concentrated bath, and its own entropy is counted in the energy. Bringing molecules together costs a gas's entropy here, so a barrier from the separate reactants probably grows too fast with temperature, by roughly 15 kJ/mol in 100 K, and these rates give no reliable activation energy."}, "known_errors": "These calculations missed their check against measurements, in every method. On 31 measured rates of molecules in water, ωB97M-V's barriers are 13 kJ/mol (17%) off on average, which is over a hundredfold in rate. It orders 49 of 53 clearly different pairs of molecules' rates rightly, but its differences are about as far off as the measured ones are large. Against 19 etch rates of Si, Ge and their compounds, each taken as one site's barrier, it's 27 kJ/mol (30%) off, and orders only 16 of 21 clear pairs rightly, so it doesn't predict selectivities. Its 22 activation energies are 30 kJ/mol (51%) too low on average. No molecule tested an oxidation, fluoride's attack on Si, or any bond of Si or Ge but Si–O, and nothing tested HfO₂, ZrO₂, a low-k film or any III–V compound but AlN. For metals, ωB97M-V's barriers are 15 kJ/mol (29%) too low on average for eight exchanges on dissolved Al and Ga. Against nine etch rates of metals' oxides they are 44 (54%) too low, and order only 8 of 14 clear pairs rightly. In our own tests, three new searches in place of the one, with an earlier and less thorough way of following them up, moved 102 barriers by 4 kJ/mol (6%) on average, 13 of them by over 10, and by at most 26. Converging and vibrating the structures again in a triple-zeta basis on every atom moved 21 smaller cases' barriers by 1.2 kJ/mol (1.4%) on average, and by at most 4. The forces leave out the grid's response. Adding it, on a finer grid, moved 34 structures' free energies by 0.3 kJ/mol on average (0.4% of a typical barrier), and by at most 3.", "separate_reactants": {"about": "The zero of every level is the cluster alone at 1 mol/L, and the etchant together with its waters at 1 mol/L, each in the continuum. Its metal has taken up no more water there, so the other levels include any that it then binds.", "cluster": {"centre": "Sn6", "centre's_charge": 2.23, "centre's_neighbours": [{"atoms": "Sn6–O5", "group": "O(Sn), which leaves", "length_ang": 1.921, "bond_order": 0.82, "charge": -1.0, "hydrogen_bonds_accepted": 0}, {"atoms": "Sn6–F7", "group": "F", "length_ang": 1.934, "bond_order": 0.6, "charge": -0.6, "hydrogen_bonds_accepted": 0, "angle_from_the_leaving_atom": 111}, {"atoms": "Sn6–F8", "group": "F", "length_ang": 1.937, "bond_order": 0.59, "charge": -0.61, "hydrogen_bonds_accepted": 0, "angle_from_the_leaving_atom": 116}, {"atoms": "Sn6–F9", "group": "F", "length_ang": 1.938, "bond_order": 0.59, "charge": -0.61, "hydrogen_bonds_accepted": 0, "angle_from_the_leaving_atom": 116}], "highest_filled_eV": -11.684, "lowest_empty_eV": -1.224, "imaginary_modes_counted_as_real_per_cm": ["17i"]}, "etchant_with_its_waters": {"molecules": "F⁻ + 3 H₂O", "highest_filled_eV": -11.043, "imaginary_modes_counted_as_real_per_cm": ["44i"]}}, "mechanism": "binding first: the metal takes a new group, beside its waters or in place of one, and the bond breaks afterwards", "lowest_path_found": [{"point": "the reactants' complex", "molecules": "Sn₂H₈O₇F₃⁻ + HF", "free_energy_at_25_C_kJ_per_mol": {"ωB97M-V": -158.9, "PBE0-D3(BJ)": -146.3, "r²SCAN-D4": -173.8, "LC-ωPBE-D3(BJ)": -152.0, "ωB97M-V in C-PCM": -194.5}, "energy_without_thermal_terms_by_ωB97M-V_kJ_per_mol": -249.9, "centre": "Sn6", "centre's_charge": 2.09, "centre's_neighbours": [{"atoms": "Sn6–O5", "group": "OH(Sn), which leaves", "length_ang": 2.091, "bond_order": 0.44, "charge": -0.86, "hydrogen_bonds_accepted": 0}, {"atoms": "Sn6–F7", "group": "F", "length_ang": 1.991, "bond_order": 0.49, "charge": -0.67, "hydrogen_bonds_accepted": 0, "angle_from_the_leaving_atom": 92}, {"atoms": "Sn6–F8", "group": "F", "length_ang": 1.991, "bond_order": 0.49, "charge": -0.67, "hydrogen_bonds_accepted": 0, "angle_from_the_leaving_atom": 175}, {"atoms": "Sn6–F9", "group": "F", "length_ang": 1.991, "bond_order": 0.49, "charge": -0.67, "hydrogen_bonds_accepted": 0, "angle_from_the_leaving_atom": 89}, {"atoms": "Sn6–O11", "group": "OH", "length_ang": 2.057, "bond_order": 0.52, "charge": -0.85, "hydrogen_bonds_accepted": 1, "angle_from_the_leaving_atom": 90}, {"atoms": "Sn6–O13", "group": "OH₂", "length_ang": 2.191, "bond_order": 0.35, "charge": -0.73, "hydrogen_bonds_accepted": 0, "angle_from_the_leaving_atom": 88}]}, {"point": "saddle 1", "what": "Between the two ends of its descents, Sn6–F10 forms and H22 moves from F10 to O11.", "unstable_mode_per_cm": "65i", "that_mode_mostly_changes": ["Sn6–F10"], "free_energy_at_25_C_kJ_per_mol": {"ωB97M-V": -119.8, "PBE0-D3(BJ)": -103.9, "r²SCAN-D4": -133.1, "LC-ωPBE-D3(BJ)": -110.3, "ωB97M-V in C-PCM": -145.3}, "energy_without_thermal_terms_by_ωB97M-V_kJ_per_mol": -204.7, "centre": "Sn6", "centre's_charge": 2.11, "centre's_neighbours": [{"atoms": "Sn6–O5", "group": "OH(Sn), which leaves", "length_ang": 2.035, "bond_order": 0.54, "charge": -0.84, "hydrogen_bonds_accepted": 0}, {"atoms": "Sn6–F7", "group": "F", "length_ang": 1.964, "bond_order": 0.54, "charge": -0.64, "hydrogen_bonds_accepted": 0, "angle_from_the_leaving_atom": 114}, {"atoms": "Sn6–F8", "group": "F", "length_ang": 2.0, "bond_order": 0.48, "charge": -0.67, "hydrogen_bonds_accepted": 0, "angle_from_the_leaving_atom": 87}, {"atoms": "Sn6–F9", "group": "F", "length_ang": 2.029, "bond_order": 0.43, "charge": -0.63, "hydrogen_bonds_accepted": 1, "angle_from_the_leaving_atom": 86}, {"atoms": "Sn6–F10", "group": "FH", "length_ang": 3.108, "bond_order": 0.04, "charge": -0.62, "hydrogen_bonds_accepted": 1, "angle_from_the_leaving_atom": 75}, {"atoms": "Sn6–O13", "group": "OH", "length_ang": 1.973, "bond_order": 0.72, "charge": -0.93, "hydrogen_bonds_accepted": 0, "angle_from_the_leaving_atom": 133}], "other_changing_bonds": [{"atoms": "F10–H22", "length_ang": 1.108, "bond_order": 0.44}, {"atoms": "O11–H22", "length_ang": 1.242, "bond_order": 0.39}]}, {"point": "intermediate 1", "what": "an intermediate with the bond whole, and a new group other than water on the metal", "molecules": "Sn₂H₉O₇F₄⁻", "free_energy_at_25_C_kJ_per_mol": {"ωB97M-V": -204.9, "PBE0-D3(BJ)": -181.3, "r²SCAN-D4": -215.9, "LC-ωPBE-D3(BJ)": -194.2, "ωB97M-V in C-PCM": -234.5}, "energy_without_thermal_terms_by_ωB97M-V_kJ_per_mol": -299.4, "centre": "Sn6", "centre's_charge": 2.1, "centre's_neighbours": [{"atoms": "Sn6–O5", "group": "OH(Sn), which leaves", "length_ang": 2.115, "bond_order": 0.41, "charge": -0.86, "hydrogen_bonds_accepted": 0}, {"atoms": "Sn6–F7", "group": "F", "length_ang": 2.004, "bond_order": 0.47, "charge": -0.68, "hydrogen_bonds_accepted": 0, "angle_from_the_leaving_atom": 91}, {"atoms": "Sn6–F8", "group": "F", "length_ang": 1.998, "bond_order": 0.48, "charge": -0.67, "hydrogen_bonds_accepted": 0, "angle_from_the_leaving_atom": 87}, {"atoms": "Sn6–F9", "group": "F", "length_ang": 1.999, "bond_order": 0.48, "charge": -0.68, "hydrogen_bonds_accepted": 0, "angle_from_the_leaving_atom": 176}, {"atoms": "Sn6–F10", "group": "F", "length_ang": 2.043, "bond_order": 0.4, "charge": -0.64, "hydrogen_bonds_accepted": 1, "angle_from_the_leaving_atom": 88}, {"atoms": "Sn6–O13", "group": "OH", "length_ang": 2.041, "bond_order": 0.53, "charge": -0.88, "hydrogen_bonds_accepted": 1, "angle_from_the_leaving_atom": 89}]}, {"point": "held point 1", "what": "No lower saddle was found for this part, in which Sn6–O5 breaks. In its place this is the structure relaxed with O5–Sn6 held apart, from which DFT falls to the bonded side when it's let go.", "force_left_on_that_bond_eV_per_ang": 0.01, "free_energy_at_25_C_kJ_per_mol": {"ωB97M-V": -125.4, "PBE0-D3(BJ)": -105.5, "r²SCAN-D4": -134.1, "LC-ωPBE-D3(BJ)": -113.2, "ωB97M-V in C-PCM": -145.9}, "energy_without_thermal_terms_by_ωB97M-V_kJ_per_mol": -213.1, "centre": "Sn6", "centre's_charge": 2.17, "centre's_neighbours": [{"atoms": "Sn6–O5", "group": "OH(Sn), which leaves", "length_ang": 3.65, "bond_order": 0, "charge": -0.95, "hydrogen_bonds_accepted": 0}, {"atoms": "Sn6–F7", "group": "F", "length_ang": 1.958, "bond_order": 0.55, "charge": -0.63, "hydrogen_bonds_accepted": 0, "angle_from_the_leaving_atom": 165}, {"atoms": "Sn6–F8", "group": "F", "length_ang": 2.011, "bond_order": 0.45, "charge": -0.62, "hydrogen_bonds_accepted": 1, "angle_from_the_leaving_atom": 81}, {"atoms": "Sn6–F9", "group": "F", "length_ang": 1.985, "bond_order": 0.51, "charge": -0.66, "hydrogen_bonds_accepted": 0, "angle_from_the_leaving_atom": 100}, {"atoms": "Sn6–F10", "group": "F", "length_ang": 1.967, "bond_order": 0.52, "charge": -0.63, "hydrogen_bonds_accepted": 1, "angle_from_the_leaving_atom": 53}, {"atoms": "Sn6–O13", "group": "OH", "length_ang": 1.984, "bond_order": 0.66, "charge": -0.87, "hydrogen_bonds_accepted": 1, "angle_from_the_leaving_atom": 70}]}, {"point": "the products' complex", "molecules": "SnH₃O₂F₄⁻ + SnH₆O₅", "free_energy_at_25_C_kJ_per_mol": {"ωB97M-V": -166.2, "PBE0-D3(BJ)": -151.1, "r²SCAN-D4": -179.2, "LC-ωPBE-D3(BJ)": -158.2, "ωB97M-V in C-PCM": -193.2}, "energy_without_thermal_terms_by_ωB97M-V_kJ_per_mol": -262.4, "centre": "Sn6", "centre's_charge": 2.11, "centre's_neighbours": [{"atoms": "Sn6–O5", "group": "OH(Sn), which leaves", "length_ang": 4.277, "bond_order": 0, "charge": -0.95, "hydrogen_bonds_accepted": 0}, {"atoms": "Sn6–F7", "group": "F", "length_ang": 2.018, "bond_order": 0.44, "charge": -0.65, "hydrogen_bonds_accepted": 1}, {"atoms": "Sn6–F8", "group": "F", "length_ang": 1.994, "bond_order": 0.48, "charge": -0.67, "hydrogen_bonds_accepted": 0}, {"atoms": "Sn6–F9", "group": "F", "length_ang": 1.997, "bond_order": 0.48, "charge": -0.68, "hydrogen_bonds_accepted": 0}, {"atoms": "Sn6–F10", "group": "F", "length_ang": 2.001, "bond_order": 0.47, "charge": -0.68, "hydrogen_bonds_accepted": 0}, {"atoms": "Sn6–O11", "group": "OH₂", "length_ang": 2.17, "bond_order": 0.35, "charge": -0.73, "hydrogen_bonds_accepted": 0}, {"atoms": "Sn6–O13", "group": "OH", "length_ang": 2.028, "bond_order": 0.55, "charge": -0.88, "hydrogen_bonds_accepted": 1}]}], "barrier": {"at_25_C_kJ_per_mol": {"ωB97M-V": 79.5, "PBE0-D3(BJ)": 75.9, "r²SCAN-D4": 81.7, "LC-ωPBE-D3(BJ)": 81.0, "ωB97M-V in C-PCM": 88.6}, "range_over_the_methods_kJ_per_mol": 12.7, "that_range_as_percent_of_ωB97M-V's_barrier": 16, "by_ωB97M-V_it_runs": "from intermediate 1 to held point 1", "its_parts_by_ωB97M-V_kJ_per_mol": {"energy_in_a_vacuum": 59.3, "the_continuum": 27.0, "zero_point_energy": -3.7, "thermal_enthalpy": 1.2, "minus_T_times_entropy": -4.3}, "the_same_rise_by_the_structures'_B3LYP-D4_kJ_per_mol": 83.0}, "rates": [{"celsius": 25, "barrier_by_ωB97M-V_kJ_per_mol": 79.5, "log10_of_the_rate_per_second_with_1_mol_per_L_of_etchant": {"ωB97M-V": -1.1, "PBE0-D3(BJ)": -0.5, "r²SCAN-D4": -1.5, "LC-ωPBE-D3(BJ)": -1.4, "ωB97M-V in C-PCM": -2.7}}, {"celsius": 80, "barrier_by_ωB97M-V_kJ_per_mol": 79.3, "log10_of_the_rate_per_second_with_1_mol_per_L_of_etchant": {"ωB97M-V": 1.1, "PBE0-D3(BJ)": 1.7, "r²SCAN-D4": 0.8, "LC-ωPBE-D3(BJ)": 0.9, "ωB97M-V in C-PCM": -0.2}}], "another_path": {"mechanism": "binding first: the metal takes a new group, beside its waters or in place of one, and the bond breaks afterwards", "points": ["the reactants' complex", "saddle 1", "intermediate 1", {"point": "saddle 2", "what": "Between the two ends of its descents, H18 moves from O11 to O13 and H21 moves from O13 to O5.", "unstable_mode_per_cm": "642i", "that_mode_mostly_changes": ["O5–H21", "O13–H21"], "free_energy_at_25_C_kJ_per_mol": {"ωB97M-V": -130.5, "PBE0-D3(BJ)": -117.3, "r²SCAN-D4": -149.1, "LC-ωPBE-D3(BJ)": -120.8, "ωB97M-V in C-PCM": -151.9}, "energy_without_thermal_terms_by_ωB97M-V_kJ_per_mol": -222.0, "centre": "Sn6", "centre's_charge": 2.1, "centre's_neighbours": [{"atoms": "Sn6–O5", "group": "OH(Sn), which leaves", "length_ang": 2.21, "bond_order": 0.34, "charge": -0.75, "hydrogen_bonds_accepted": 1}, {"atoms": "Sn6–F7", "group": "F", "length_ang": 2.017, "bond_order": 0.44, "charge": -0.65, "hydrogen_bonds_accepted": 1, "angle_from_the_leaving_atom": 87}, {"atoms": "Sn6–F8", "group": "F", "length_ang": 2.011, "bond_order": 0.46, "charge": -0.64, "hydrogen_bonds_accepted": 1, "angle_from_the_leaving_atom": 85}, {"atoms": "Sn6–F9", "group": "F", "length_ang": 1.995, "bond_order": 0.48, "charge": -0.67, "hydrogen_bonds_accepted": 0, "angle_from_the_leaving_atom": 86}, {"atoms": "Sn6–F10", "group": "F", "length_ang": 1.991, "bond_order": 0.5, "charge": -0.67, "hydrogen_bonds_accepted": 0, "angle_from_the_leaving_atom": 176}, {"atoms": "Sn6–O11", "group": "OH", "length_ang": 2.037, "bond_order": 0.57, "charge": -0.9, "hydrogen_bonds_accepted": 1, "angle_from_the_leaving_atom": 88}], "other_changing_bonds": [{"atoms": "Sn2–O5", "length_ang": 2.441, "bond_order": 0.2}, {"atoms": "O5–H21", "length_ang": 1.217, "bond_order": 0.41}, {"atoms": "O13–H21", "length_ang": 1.211, "bond_order": 0.42}]}, {"point": "intermediate 2", "what": "an intermediate with the bond whole, and a new group other than water on the metal", "molecules": "Sn₂H₇O₆F₄⁻ + H₂O", "free_energy_at_25_C_kJ_per_mol": {"ωB97M-V": -140.7, "PBE0-D3(BJ)": -124.9, "r²SCAN-D4": -151.7, "LC-ωPBE-D3(BJ)": -129.4, "ωB97M-V in C-PCM": -163.5}, "energy_without_thermal_terms_by_ωB97M-V_kJ_per_mol": -230.9, "centre": "Sn6", "centre's_charge": 2.1, "centre's_neighbours": [{"atoms": "Sn6–O5", "group": "OH₂(Sn), which leaves", "length_ang": 2.231, "bond_order": 0.3, "charge": -0.69, "hydrogen_bonds_accepted": 0}, {"atoms": "Sn6–F7", "group": "F", "length_ang": 2.018, "bond_order": 0.44, "charge": -0.65, "hydrogen_bonds_accepted": 1, "angle_from_the_leaving_atom": 85}, {"atoms": "Sn6–F8", "group": "F", "length_ang": 2.015, "bond_order": 0.45, "charge": -0.66, "hydrogen_bonds_accepted": 1, "angle_from_the_leaving_atom": 87}, {"atoms": "Sn6–F9", "group": "F", "length_ang": 1.99, "bond_order": 0.5, "charge": -0.67, "hydrogen_bonds_accepted": 0, "angle_from_the_leaving_atom": 176}, {"atoms": "Sn6–F10", "group": "F", "length_ang": 1.99, "bond_order": 0.49, "charge": -0.67, "hydrogen_bonds_accepted": 0, "angle_from_the_leaving_atom": 85}, {"atoms": "Sn6–O11", "group": "OH", "length_ang": 2.016, "bond_order": 0.59, "charge": -0.9, "hydrogen_bonds_accepted": 1, "angle_from_the_leaving_atom": 87}], "imaginary_modes_counted_as_real_per_cm": ["2i"]}, {"point": "saddle 3", "what": "Between the two ends of its descents, Sn6–O5 breaks.", "unstable_mode_per_cm": "70i", "that_mode_mostly_changes": ["O5–Sn6"], "free_energy_at_25_C_kJ_per_mol": {"ωB97M-V": -115.2, "PBE0-D3(BJ)": -94.4, "r²SCAN-D4": -124.4, "LC-ωPBE-D3(BJ)": -102.1, "ωB97M-V in C-PCM": -138.8}, "energy_without_thermal_terms_by_ωB97M-V_kJ_per_mol": -208.5, "centre": "Sn6", "centre's_charge": 2.13, "centre's_neighbours": [{"atoms": "Sn6–O5", "group": "OH₂(Sn), which leaves", "length_ang": 3.185, "bond_order": 0.03, "charge": -0.69, "hydrogen_bonds_accepted": 0}, {"atoms": "Sn6–F7", "group": "F", "length_ang": 1.964, "bond_order": 0.54, "charge": -0.65, "hydrogen_bonds_accepted": 0, "angle_from_the_leaving_atom": 166}, {"atoms": "Sn6–F8", "group": "F", "length_ang": 2.032, "bond_order": 0.43, "charge": -0.63, "hydrogen_bonds_accepted": 1, "angle_from_the_leaving_atom": 83}, {"atoms": "Sn6–F9", "group": "F", "length_ang": 1.98, "bond_order": 0.5, "charge": -0.64, "hydrogen_bonds_accepted": 1, "angle_from_the_leaving_atom": 59}, {"atoms": "Sn6–F10", "group": "F", "length_ang": 1.992, "bond_order": 0.5, "charge": -0.67, "hydrogen_bonds_accepted": 0, "angle_from_the_leaving_atom": 98}, {"atoms": "Sn6–O13", "group": "OH", "length_ang": 1.961, "bond_order": 0.74, "charge": -0.94, "hydrogen_bonds_accepted": 0, "angle_from_the_leaving_atom": 73}]}, "the products' complex"], "barrier_at_25_C_kJ_per_mol": {"ωB97M-V": 89.7, "PBE0-D3(BJ)": 86.9, "r²SCAN-D4": 91.4, "LC-ωPBE-D3(BJ)": 92.1, "ωB97M-V in C-PCM": 95.7}}, "net_reaction": {"about": "That bond's reaction with the neutral reagent, between separate molecules in the continuum with no explicit water, each at 1 mol/L but for water, which is pure. Against eight measured equilibria, ωB97M-V's net reactions are 28 kJ/mol (109%) too favourable for the four in which HF replaces a borate's OH, and 6 (47%) off on average for the rest. Against the NBS tables (Wagman et al., J. Phys. Chem. Ref. Data 11, Suppl. 2, 1982), ωB97M-V in SMD hydrates a lone HF 14 kJ/mol (43%) too weakly, and a water 4 kJ/mol (16%) too strongly, which by itself makes the side with HF too high.", "smiles": "F + [OH][Sn]([OH])([OH])[O][Sn]([F])([F])[F] >> [F][Sn]([F])([F])[F] + [OH][Sn]([OH])([OH])[OH]", "free_energy_at_25_C_kJ_per_mol": {"ωB97M-V": -8.6, "PBE0-D3(BJ)": -7.3, "r²SCAN-D4": -11.1, "LC-ωPBE-D3(BJ)": -8.9, "CCSD(T)": -3.3, "ωB97M-V in C-PCM": -2.0}, "energy_without_thermal_terms_by_ωB97M-V_kJ_per_mol": 4.5}, "starts_in_the_search": 11330, "doubts": ["Some of these results are doubtful; see the notes after them."], "series": ["MF₃–OM(OH)₃, in which what changes is the element M", "SnF₃–OSn(OH)₃ with each etchant"], "structures_ang": {"the separate cluster": ["O 1.405 0.342 2.378", "Sn 0.069 -0.420 1.141", "O -1.552 -0.878 2.164", "O 0.621 -1.930 -0.001", "O -0.396 0.989 -0.194", "Sn -0.381 1.027 -2.115", "F -0.782 2.805 -2.762", "F -1.673 -0.108 -3.007", "F 1.302 0.576 -2.963", "H 2.211 0.614 1.904", "H -1.670 -0.295 2.935", "H 0.848 -2.720 0.520"], "the reactants' complex": ["O -2.189 -1.714 -1.922", "Sn -1.536 -0.945 -0.198", "O -0.084 -1.904 0.814", "O -3.102 -1.425 1.000", "O 0.131 -0.273 -1.397", "Sn 1.840 0.833 -0.916", "F 2.994 -0.340 -2.037", "F 3.366 1.991 -0.373", "F 1.445 2.026 -2.460", "F 1.724 1.203 2.621", "O 2.087 -0.275 0.800", "O -1.761 1.028 0.174", "O 0.559 2.150 0.279", "H -0.399 1.798 0.282", "H -0.413 -2.241 1.664", "H -3.255 -2.383 1.011", "H 1.374 -0.965 0.868", "H -0.072 -0.256 -2.347", "H -2.412 1.199 0.875", "H 0.853 2.113 1.217", "H -3.067 -2.112 -1.797", "H 1.919 0.491 1.843"], "saddle 1": ["O -0.669 -2.498 -1.092", "Sn -0.276 -1.486 0.616", "O 1.388 -2.512 1.110", "O 0.242 0.006 2.212", "O 1.038 -0.156 -0.623", "Sn 1.185 1.833 -1.032", "F 3.017 2.539 -0.977", "F 1.451 1.302 -2.942", "F 1.117 2.107 0.978", "F -1.729 1.085 -1.812", "O -1.799 -0.106 0.213", "O -1.336 -2.508 1.999", "O -0.153 3.246 -1.359", "H -1.393 -2.083 -1.586", "H 2.161 -2.163 0.640", "H 0.616 0.854 1.846", "H -1.982 0.504 0.946", "H 1.228 -0.652 -1.440", "H -0.960 2.766 -1.643", "H 0.898 -0.341 2.839", "H -2.275 -2.266 1.962", "H -1.771 0.528 -0.855"], "intermediate 1": ["O 2.037 0.722 2.123", "Sn 1.066 1.108 0.395", "O 0.819 3.113 0.537", "O -0.138 1.194 -1.434", "O 0.668 -0.982 0.176", "Sn -0.982 -2.232 -0.262", "F 0.116 -3.273 -1.576", "F -0.339 -3.408 1.221", "F -2.562 -3.424 -0.542", "F -2.048 -1.162 1.114", "O -0.877 1.104 1.480", "O 2.774 1.005 -0.674", "O -1.588 -0.870 -1.656", "H 1.432 0.760 2.879", "H 1.586 3.567 0.153", "H -0.765 0.385 -1.588", "H -1.467 1.838 1.238", "H 1.333 -1.469 0.692", "H -1.570 -1.241 -2.553", "H -0.680 2.000 -1.482", "H 2.589 1.003 -1.626", "H -1.406 0.259 1.386"], "held point 1": ["O 0.599 -3.046 0.133", "Sn 0.730 -1.228 1.044", "O -0.050 -1.763 2.840", "O 2.695 -1.395 1.568", "O 0.437 0.713 1.516", "Sn -1.081 2.605 -1.210", "F -1.424 3.551 -2.890", "F -0.205 1.144 -2.278", "F -1.834 4.123 -0.176", "F 0.680 2.929 -0.395", "O 1.444 -0.465 -0.997", "O -1.337 -1.115 0.141", "O -2.352 1.248 -0.518", "H 1.433 -3.523 0.266", "H -0.221 -2.717 2.862", "H -2.944 1.615 0.162", "H 1.659 -1.201 -1.594", "H 0.842 1.327 0.882", "H -1.455 -1.674 -0.645", "H 3.271 -1.034 0.876", "H -1.703 -0.212 -0.091", "H 0.814 0.118 -1.495"], "the products' complex": ["O -0.796 0.943 1.366", "Sn -1.573 -0.907 1.079", "O -1.761 -2.222 2.571", "O 0.598 -1.430 1.155", "O -1.647 -1.434 -0.833", "Sn 1.772 0.948 -1.800", "F 0.594 -0.650 -2.163", "F 1.054 1.804 -3.452", "F 3.256 0.093 -2.828", "F 2.879 2.573 -1.430", "O 0.116 1.949 -0.818", "O -3.527 -0.384 1.141", "O 2.262 0.099 -0.024", "H -1.486 1.555 1.673", "H -0.898 -2.582 2.834", "H 1.255 -0.799 0.678", "H -0.236 1.545 0.057", "H -0.809 -1.199 -1.293", "H 2.677 0.732 0.584", "H 0.800 -2.327 0.842", "H -3.874 -0.428 2.046", "H -0.656 2.121 -1.384"], "saddle 2": ["O 0.812 2.249 -1.505", "Sn 1.811 1.088 -0.238", "O 3.518 2.146 -0.079", "O 2.695 -0.553 -0.952", "O -0.060 -0.450 -0.548", "Sn -2.179 -0.003 -0.111", "F -1.521 0.980 1.522", "F -1.872 1.686 -1.158", "F -2.589 -0.936 -1.826", "F -4.070 0.523 0.222", "O -2.267 -1.761 0.915", "O 1.217 1.081 1.657", "O 0.233 -2.394 0.849", "H -0.153 2.076 -1.448", "H 3.351 3.037 0.267", "H 3.648 -0.390 -1.059", "H -0.002 -0.728 -1.481", "H -0.763 -2.388 1.036", "H 0.428 -3.205 0.351", "H 0.237 1.027 1.706", "H 0.215 -1.444 0.099", "H -2.687 -1.641 1.782"], "intermediate 2": ["O -0.399 0.350 -4.047", "Sn -0.405 0.316 -2.045", "O -2.337 -0.085 -1.779", "O 0.822 -1.156 -1.565", "O -0.785 0.176 0.625", "Sn 0.910 0.584 2.018", "F 1.143 2.298 0.979", "F 0.429 -1.144 2.937", "F 2.342 1.045 3.322", "F -0.465 1.505 3.122", "O 2.070 -0.464 0.744", "O 0.141 2.160 -1.570", "O -1.369 -2.249 1.188", "H 0.482 0.546 -4.405", "H -2.796 -0.088 -2.636", "H 1.283 -0.947 -0.708", "H -1.551 0.750 0.806", "H 0.492 2.224 -0.654", "H -0.998 -2.861 0.533", "H -1.110 -0.791 0.763", "H -0.726 -2.237 1.927", "H 2.824 0.069 0.445"], "saddle 3": ["O -0.845 2.823 -0.249", "Sn -1.296 0.871 -0.569", "O -3.252 1.107 -0.077", "O -1.279 -1.167 -0.591", "O 0.969 0.670 -0.770", "Sn 2.238 -1.835 0.733", "F 3.014 -3.089 2.030", "F 0.780 -1.436 2.091", "F 2.854 0.010 1.104", "F 3.836 -2.067 -0.434", "O -0.753 0.618 1.605", "O -1.299 0.893 -2.598", "O 1.000 -2.548 -0.610", "H -1.662 3.326 -0.101", "H -3.766 0.322 -0.322", "H 1.547 0.987 -0.049", "H -0.171 -0.160 1.820", "H 1.333 1.030 -1.596", "H 0.134 -2.040 -0.585", "H -1.851 -1.521 0.109", "H -1.207 1.802 -2.923", "H -0.321 1.403 1.982"]}, "notes_on_the_results": {"doubts": ["The highest point of the climb is held point 1, and no saddle, so the barrier is only a rough one."]}, "run_times": ["search by a learned potential (OrbMol-v2) plus a model of solvation, 7 runs (10 to 22 atoms): 78 to 1,212 s each on 16 vCPUs (AMD EPYC, Intel Xeon).", "convergence of saddles, with the descents to their ends, by B3LYP-D4 in C-PCM water, in PySCF, 4 runs (22 atoms): 929 to 1,005 s each on 8 vCPUs (AMD EPYC, Intel Xeon).", "relaxation of the lowest candidates by B3LYP-D4 in C-PCM water, in PySCF, 5 runs (12 to 22 atoms): 411 to 670 s each on 8 vCPUs (AMD EPYC, Intel Xeon).", "vibrations by B3LYP-D4 in C-PCM water, in PySCF, 9 runs (12 to 22 atoms): 161 to 955 s each on 16 vCPUs (AMD EPYC).", "def2-TZVPD single points in PySCF, in four functionals in SMD water, and in ωB97M-V also in C-PCM and a vacuum, 8 runs (22 atoms): 514 to 726 s each on 8 vCPUs (AMD EPYC, Intel Xeon).", "relaxed scan of a bond by B3LYP-D4 in C-PCM water, in PySCF (22 atoms): 701 s on 8 vCPUs (Intel Xeon).", "relaxation of the lowest candidates by B3LYP-D4 in C-PCM water, in PySCF, 4 runs (2 to 10 atoms): 12 to 149 s each on 4 vCPUs (AMD EPYC, Intel Xeon).", "vibrations by B3LYP-D4 in C-PCM water, in PySCF, 4 runs (2 to 10 atoms): 7 to 149 s each on 4 vCPUs (AMD EPYC, Intel Xeon).", "search by a learned potential (OrbMol-v2) plus a model of solvation, 3 runs (2 to 9 atoms): 11 to 143 s each on 4 vCPUs (AMD EPYC).", "def2-TZVPD single points in PySCF, in four functionals in SMD water, and in ωB97M-V also in C-PCM and a vacuum, 5 runs (2 to 12 atoms): 11 to 264 s each on 4 vCPUs (AMD EPYC, Intel Xeon)."]}